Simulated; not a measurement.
{"formula": "Pd5AgP", "space_group": "P4/mmm", "property": "Bader charges", "method": {"name": "r²SCAN, with Bader's analysis of the density", "program": "our DFT code", "known_error": "In our tests on over 100 crystals, our DFT code's and VASP's mean charges of an element differed by 0.01 e in the median, and by about 0.3 e at most, in perchlorates, where our DFT code's match a calculation with all the electrons."}, "notes": ["Sites are numbered by element in the order of the structure's list, and are given only where an element's atoms differ by 0.05 e or more.", "A Bader charge is not an oxidation state: in a salt it's usually smaller, and in an alloy it also counts how the atoms share the space.", "Our own script averages the atoms' charges, and gives any maximum of the density on a bond between two like atoms of a non-metal or metalloid to those atoms.", "Electrons between the atoms, as in an electride, count as an atom's unless the density has a maximum there."], "structure": {"cell": {"a": 3.927, "c": 6.932}, "sites": [["Pd", "1a", 0, 0, 0], ["Pd", "4i", 0, 0.5, 0.2995], ["Ag", "1c", 0.5, 0.5, 0], ["P", "1b", 0, 0, 0.5]], "relaxed_in": "r²SCAN", "starting_structure": "a calculated one from the Materials Project"}, "values": {"mean_charges_e": {"Pd": -0.06, "Ag": 0.14, "P": 0.14}, "charges_of_unlike_sites_e": {"Pd1": -0.15, "Pd2": -0.03}, "mean_basin_volumes_Å3": {"Pd": 15.9, "Ag": 15.4, "P": 12.0}}, "ground_state": {"method": "r²SCAN", "program": "our DFT code", "energy_above_hull_meV_per_atom": 6, "magnetic_order": "none"}, "run_times": {"this_property": ["Our DFT code, r²SCAN single point with Bader charges (7 atoms, 810 k-points): 28 s on 4 vCPUs (AMD EPYC)."]}}